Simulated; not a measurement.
{"formula": "La6TeO12", "space_group": "R-3", "property": "infrared spectrum", "method": {"name": "r²SCAN, from the harmonic vibrations at Γ and the Born charges", "program": "dft", "known_error": "In our tests of r²SCAN on 200 measured infrared and Raman lines of 41 crystals, half of the frequencies were within 1.6% and nine in ten within 7%, soft ones worst, but no intensity was compared with a measurement."}, "notes": ["By symmetry, the optical modes are 9Ag + 9Eg, seen in Raman spectra alone; and 9Au + 9Eu, seen in infrared spectra alone.", "Only a few kinds of bond are examined in naming a mode's motion, so it may also stretch others.", "The lines are at their harmonic, transverse frequencies. Stability away from Γ wasn't calculated. Intensities are areas, averaged over directions and for a mole of the formula as it's written. A relative one has the largest as 100, and is null where symmetry forbids the line. Brackets give the direction of the field that is absorbed. Only the main shares of the kinetic energy are given.", "The values leave out spin–orbit coupling.", "The remaining notes are on the crystal's structure and ground state.", "The gap in r²SCAN is typically 20 to 30% too narrow, by our tests."], "structure": {"cell": {"a": 10.354, "c": 9.928}, "sites": [["La", "18f", 0.0462, 0.2537, 0.649], ["Te", "3a", 0, 0, 0], ["O", "18f", 0.0364, 0.2278, 0.4049], ["O", "18f", 0.0415, 0.176, 0.8932]], "relaxed_in": "r²SCAN", "starting_structure": "a calculated one from the Open Quantum Materials Database"}, "values": {"infrared_active_lines": 18, "strongest_line_cm-1": 319, "its_intensity_km_per_mol": 5435, "total_intensity_km_per_mol": 16822, "highest_polar_longitudinal_frequency_cm-1": 635, "lines": [{"frequency_cm-1": 88, "symmetry": "Eg", "relative_intensity": null, "raman_active": true, "kinetic_energy": "La 95%"}, {"frequency_cm-1": 101, "symmetry": "Au (∥ c)", "relative_intensity": 0, "raman_active": false, "kinetic_energy": "La 96%"}, {"frequency_cm-1": 109, "symmetry": "Ag", "relative_intensity": null, "raman_active": true, "kinetic_energy": "La 98%"}, {"frequency_cm-1": 117, "symmetry": "Eu (⊥ c)", "relative_intensity": 2, "raman_active": false, "kinetic_energy": "La 83%"}, {"frequency_cm-1": 126, "symmetry": "Ag", "relative_intensity": null, "raman_active": true, "kinetic_energy": "La 98%"}, {"frequency_cm-1": 127, "symmetry": "Eg", "relative_intensity": null, "raman_active": true, "kinetic_energy": "La 97%"}, {"frequency_cm-1": 139, "symmetry": "Eu (⊥ c)", "relative_intensity": 21, "raman_active": false, "kinetic_energy": "O 36%, La 34%, Te 30%", "motion": "shifts TeO₆ groups"}, {"frequency_cm-1": 151, "symmetry": "Au (∥ c)", "relative_intensity": 11, "raman_active": false, "kinetic_energy": "Te 50%, O 26%, La 24%", "motion": "shifts TeO₆ groups"}, {"frequency_cm-1": 163, "symmetry": "Ag", "relative_intensity": null, "raman_active": true, "kinetic_energy": "La 56%, O 44%"}, {"frequency_cm-1": 171, "symmetry": "Eg", "relative_intensity": null, "raman_active": true, "kinetic_energy": "O 88%", "motion": "turns TeO₆ groups"}, {"frequency_cm-1": 176, "symmetry": "Eu (⊥ c)", "relative_intensity": 2, "raman_active": false, "kinetic_energy": "La 95%"}, {"frequency_cm-1": 190, "symmetry": "Au (∥ c)", "relative_intensity": 0, "raman_active": false, "kinetic_energy": "La 96%"}, {"frequency_cm-1": 194, "symmetry": "Ag", "relative_intensity": null, "raman_active": true, "kinetic_energy": "O 55%, La 45%"}, {"frequency_cm-1": 214, "symmetry": "Eg", "relative_intensity": null, "raman_active": true, "kinetic_energy": "La 82%, O 18%"}, {"frequency_cm-1": 249, "symmetry": "Eu (⊥ c)", "relative_intensity": 3, "raman_active": false, "kinetic_energy": "O 97%", "motion": "bends TeO₆ groups"}, {"frequency_cm-1": 275, "symmetry": "Au (∥ c)", "relative_intensity": 50, "raman_active": false, "kinetic_energy": "O 90%", "motion": "stretches La–O"}, {"frequency_cm-1": 288, "symmetry": "Ag", "relative_intensity": null, "raman_active": true, "kinetic_energy": "O 99%", "motion": "stretches La–O"}, {"frequency_cm-1": 289, "symmetry": "Eg", "relative_intensity": null, "raman_active": true, "kinetic_energy": "O 95%", "motion": "stretches La–O"}, {"frequency_cm-1": 293, "symmetry": "Au (∥ c)", "relative_intensity": 7, "raman_active": false, "kinetic_energy": "O 97%", "motion": "bends TeO₆ groups"}, {"frequency_cm-1": 295, "symmetry": "Eu (⊥ c)", "relative_intensity": 47, "raman_active": false, "kinetic_energy": "O 95%", "motion": "stretches La–O"}, {"frequency_cm-1": 307, "symmetry": "Eg", "relative_intensity": null, "raman_active": true, "kinetic_energy": "O 94%", "motion": "stretches La–O"}, {"frequency_cm-1": 319, "symmetry": "Eu (⊥ c)", "relative_intensity": 100, "raman_active": false, "kinetic_energy": "O 89%", "motion": "stretches La–O"}, {"frequency_cm-1": 359, "symmetry": "Au (∥ c)", "relative_intensity": 8, "raman_active": false, "kinetic_energy": "O 87%", "motion": "stretches La–O"}, {"frequency_cm-1": 361, "symmetry": "Ag", "relative_intensity": null, "raman_active": true, "kinetic_energy": "O 98%", "motion": "stretches La–O"}, {"frequency_cm-1": 378, "symmetry": "Ag", "relative_intensity": null, "raman_active": true, "kinetic_energy": "O 100%", "motion": "bends TeO₆ groups"}, {"frequency_cm-1": 380, "symmetry": "Eu (⊥ c)", "relative_intensity": 14, "raman_active": false, "kinetic_energy": "O 67%, Te 32%", "motion": "bends TeO₆ groups"}, {"frequency_cm-1": 380, "symmetry": "Au (∥ c)", "relative_intensity": 4, "raman_active": false, "kinetic_energy": "O 88%", "motion": "stretches La–O"}, {"frequency_cm-1": 392, "symmetry": "Eg", "relative_intensity": null, "raman_active": true, "kinetic_energy": "O 99%", "motion": "bends TeO₆ groups"}, {"frequency_cm-1": 434, "symmetry": "Ag", "relative_intensity": null, "raman_active": true, "kinetic_energy": "O 99%", "motion": "stretches La–O"}, {"frequency_cm-1": 451, "symmetry": "Au (∥ c)", "relative_intensity": 4, "raman_active": false, "kinetic_energy": "O 100%", "motion": "stretches La–O"}, {"frequency_cm-1": 499, "symmetry": "Eg", "relative_intensity": null, "raman_active": true, "kinetic_energy": "O 100%", "motion": "stretches La–O"}, {"frequency_cm-1": 500, "symmetry": "Eu (⊥ c)", "relative_intensity": 0, "raman_active": false, "kinetic_energy": "O 96%", "motion": "stretches La–O"}, {"frequency_cm-1": 549, "symmetry": "Au (∥ c)", "relative_intensity": 12, "raman_active": false, "kinetic_energy": "O 90%", "motion": "stretches Te–O antisymmetrically"}, {"frequency_cm-1": 572, "symmetry": "Eu (⊥ c)", "relative_intensity": 23, "raman_active": false, "kinetic_energy": "O 95%", "motion": "stretches Te–O antisymmetrically"}, {"frequency_cm-1": 577, "symmetry": "Eg", "relative_intensity": null, "raman_active": true, "kinetic_energy": "O 99%", "motion": "stretches La–O"}, {"frequency_cm-1": 657, "symmetry": "Ag", "relative_intensity": null, "raman_active": true, "kinetic_energy": "O 100%", "motion": "stretches Te–O symmetrically"}]}, "ground_state": {"method": "r²SCAN", "program": "dft", "energy_above_hull_meV_per_atom": 0, "magnetic_order": "none"}, "notes_on_the_results": {"notes": ["The Born charges, as means over directions and each element's atoms, are 4.07 for La, 5.31 for Te and −2.48 for O. A line's dipole needn't follow from the mean Born charges, since their principal values run from −3.09 to −1.81 for O."]}, "run_times": {"this_property": ["r²SCAN DFPT Γ-point phonons, permittivity and Born charges with their ground state (19 atoms, 54 k-points, further k-points of its own for the field's response): 41 s on 16 vCPUs (AMD EPYC)."]}}